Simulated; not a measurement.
{"formula": "Zr5Ge3Si", "space_group": "P6_3/mcm", "property": "electric field gradients and quadrupole couplings", "method": {"name": "r²SCAN", "program": "dft", "known_error": "In our tests on 74 crystals, 83 quadrupole couplings of various elements lay typically 10% from the measured ones, and within 25% four times in five, though small ones can be far off."}, "notes": ["The gradients are for atoms at rest. Vzz is the tensor's principal value of largest size. A coupling is the size of eQVzz/h, for the isotope's tabulated quadrupole moment Q (Stone, IAEA, INDC(NDS)-0833, 2021). A site's number counts its element's sites in the structure's order."], "caution": "Some of these results are doubtful; see the notes after them.", "values": {"sites": {"Zr1": {"Vzz_1e21_V_per_m2": 2.57, "asymmetry": 0.0, "isotope": "91Zr", "quadrupole_coupling_size_MHz": 10.9, "highest_NQR_line_MHz": 3.28}, "Zr2": {"Vzz_1e21_V_per_m2": -2.12, "asymmetry": 0.78, "isotope": "91Zr", "quadrupole_coupling_size_MHz": 9.01, "highest_NQR_line_MHz": 2.47}, "Ge": {"Vzz_1e21_V_per_m2": -6.14, "asymmetry": 0.77, "Vzz_axis": "at right angles to c", "isotope": "73Ge", "quadrupole_coupling_size_MHz": 29.1, "highest_NQR_line_MHz": 4.6}, "Si": {"Vzz_1e21_V_per_m2": 4.37, "asymmetry": 0.0}}}, "structure": {"cell": {"a": 8.303, "c": 5.692}, "sites": [["Zr", "4d", "1/3", "2/3", 0], ["Zr", "6g", 0.2677, 0, 0.25], ["Ge", "6g", 0.6079, 0, 0.25], ["Si", "2b", 0, 0, 0]], "relaxed_in": "r²SCAN", "starting_structure": "a guess, made by putting other elements into another crystal's structure, and relaxing or resizing it with learned potentials"}, "ground_state": {"method": "r²SCAN", "program": "dft", "energy_above_hull_meV_per_atom": 41, "magnetic_order": "none"}, "notes_on_the_results": {"notes": ["By Löwdin's projections, Ge's p orbital along the axis of Vzz holds 1.12 electrons, and the two across it 1.01 each on average. These counts move charge from anions to cations, so they compare only between sites with like neighbours, and to about 0.03 electron. In our tests an imbalance of under 0.2 electron followed the gradient poorly.", "At Zr1, Zr2 and Si, a coarser mesh of k-points may change the gradient by up to a quarter, or by 0.04 × 10²¹ V/m² where it is small."]}, "run_times": {"this_property": ["r²SCAN single point with electric field gradients (18 atoms, 704 k-points): 24 s on 16 vCPUs (Intel Xeon).", "r²SCAN single point with electric field gradients (18 atoms, 324 k-points): 62 s on 4 vCPUs (Intel Xeon).", "r²SCAN single point (18 atoms, 324 k-points): 68 s on 4 vCPUs (Intel Xeon).", "Together these used 15 vCPU-minutes."]}}